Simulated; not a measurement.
{"formula": "TiNBr", "space_group": "Pmmn", "property": "doping limits", "method": {"name": "r²SCAN+rVV10 supercells of the charged native defects, at one k-point, corrected for their size, and set against HSE06's band edges", "program": "VASP 6.6.1, with our DFT code for the band edges and the permittivity, and pydefect 0.10.1 for the correction", "known_error": "Where two crystals' limits differed by 0.75 eV or more, the one with the lower value had reached the higher measured carrier density in 26 of 26 p-type pairs, mostly against three oxides, and 36 of 47 n-type ones, and in wide gaps the limits can be too hopeful by 0.7 eV or more."}, "notes": ["The limits are from vacancies of Ti, N and Br; interstitial Ti, N and Br; the antisites N on Ti, Br on N, Br on Ti, Ti on N, Ti on Br and N on Br. Net charges are in brackets, with any spin. With its electrons paired, each is taken at its usual charges, or, if it has none, at growing charges of both signs, up to one that is too great for it, and beyond 4 only as far as its ions' full charges lead. Unpaired electrons are tried where one of those states has a level for them. A listed state needn't be the defect's stable one anywhere in the gap, and at a high charge may include carriers that the host traps beside it. The supercell has 48 atoms, and its images lie 10.3 Å apart. There, at one mean-value k-point, away from Γ, VASP relaxed 92 defect structures with PBEsol, and then, with r²SCAN+rVV10, each defect's best at each charge that it held. A relaxation stops, often at its first step in the second functional, once it is predicted to gain under 4 meV more in the first or 8 meV in the second, and that gain is counted. One that runs out of steps may have up to 50 meV left. The size correction (after Kumagai and Oba) uses a static permittivity of 5 to 78 by axis.", "A limit is the Fermi level at which the first of these native defects costs nothing, and says nothing of whether a dopant dissolves or is shallow. The growth may be as rich in Br as the element is at 0 K, and isn't limited by the hot gas."], "caution": "The crystal's structure or ground state is in some doubt; see the notes after the results.", "values": {"host_band_gap_eV": 1.6, "p_type_limit_above_valence_band_eV": null, "n_type_limit_below_conduction_band_eV": -0.71, "growth_for_these_limits": "the one that needs the least gas"}, "structure": {"origin_choice": 2, "cell": {"a": 3.354, "b": 3.913, "c": 8.333}, "sites": [["Ti", "2a", 0.25, 0.25, 0.0903], ["N", "2b", 0.25, 0.75, 0.041], ["Br", "2b", 0.25, 0.75, 0.6718]], "relaxed_in": "r²SCAN+rVV10", "starting_structure": "a measured one from the Crystallography Open Database"}, "ground_state": {"method": "r²SCAN+rVV10", "program": "our DFT code", "energy_above_hull_meV_per_atom": 0, "magnetic_order": "none"}, "notes_on_the_results": {"notes": ["Aligned by the mean electrostatic potential, HSE06's valence-band top lies 0.35 eV below r²SCAN+rVV10's, and its conduction-band bottom 0.36 eV above r²SCAN+rVV10's, whose gap is 0.89 eV with the supercell's settings. The chemical potentials are bounded by the crystal's competing phases, calculated in our DFT code with r²SCAN+rVV10 at 0 K, and by N₂ at 1000 K and 1 bar, with free energies from CODATA and the NIST-JANAF tables. Any lower form of its own formula is ignored.", "p-type limit: not settled, since the atoms didn't settle around one form of Ti on N (5+, spin 1), which might pin first. The structures that did settle put it at 0.91 eV or more, counted from the valence-band top into the gap. With the Fermi level at that value, interstitial Ti (4+) costs nothing. This is with chemical potentials, counted from the elements at 0 K, of −3.19 eV for Ti, −0.86 eV for N and −0.87 eV for Br, in equilibrium with solid TiBr₄ (structure by analogy) and solid TiN from the Materials Project. By these energies the crystal can't form from N₂ at 1000 K and 1 bar (−1.03 eV for N), so the growth that needs the least of that gas is taken, whether or not it is the best. For p-type doping it is usually the worst. The limit depends on how stable solid TiBr₄ really is, for which only a predicted structure was used.", "In that growth, with the Fermi level at the valence-band top, the formation energies, in the order in which the donors would pin it, are −3.65 eV for interstitial Ti (4+), −3.95 eV for Ti on Br (5+), −2.25 eV for the N vacancy (3+), −1.18 eV for the N vacancy (2+, spin 1/2), −3.69 eV for Ti on N (7+), −2.39 eV for Ti on N (5+, spin 1), −0.72 eV for Br on N (2+), −0.23 eV for the Br vacancy (+), −0.88 eV for Ti on N (4+, spin 3/2), −0.78 eV for Ti on Br (4+, spin 1/2), −0.01 eV for the N vacancy (+), 0.18 eV for interstitial N (3+), 0.30 eV for Ti on Br (3+, spin 1), 0.52 eV for Ti on N (3+, spin 1), 1.64 eV for interstitial N (2+, spin 1/2), 2.14 eV for Ti on N (2+, spin 1/2), 1.69 eV for interstitial Br (+), 5.47 eV for N on Ti (3+), 2.57 eV for interstitial N (+), 5.42 eV for N on Ti (2+, spin 1/2), 3.53 eV for Ti on N (+), 5.70 eV for N on Ti (+) and 7.23 eV for Br on Ti (+). Where a defect costs more at a greater charge, by these energies it never takes that charge with the Fermi level in the gap. Interstitial Ti (4+) has 1 N at 1.83 Å and 4 Br at 2.56 Å.", "n-type limit: −0.71 eV, counted from the conduction-band bottom into the gap, and so inside the band. Only with the Fermi level there would the Ti vacancy (4−) cost nothing. This is in the same growth. The limit depends on how stable solid TiBr₄ really is, for which only a predicted structure was used.", "In that growth, with the Fermi level at the conduction-band bottom, the formation energies, in the order in which the acceptors would pin it, are 2.84 eV for the Ti vacancy (4−), 2.16 eV for N on Br (2−), 4.34 eV for the Ti vacancy (3−, spin 1/2), 5.79 eV for Br on Ti (3−), 2.26 eV for interstitial Br (−), 2.92 eV for interstitial N (−), 6.48 eV for Br on Ti (2−, spin 1/2), 5.75 eV for N on Ti (−) and 7.05 eV for Br on Ti (−). Around the Ti vacancy (4−), its 4 nearest N (at first 2.00 Å away) move by 0.1 to 0.3 Å outwards.", "Br on Ti (3+) and Br on Ti (2+) are left out, since each doesn't hold that charge here, and takes electrons from the valence band or from distant atoms. Interstitial Ti (3+), Ti on Br (+), Ti on Br (2+), the N vacancy (3−), the N vacancy (−), the N vacancy (2−), the Br vacancy (−), interstitial N (3−), interstitial N (2−), N on Ti (3−), N on Ti (2−), Br on Ti (5−), Br on Ti (4−), Ti on N (−) and Ti on Br (−) are left out, since each doesn't hold that charge here, and gives electrons to the conduction band or to distant atoms. Whether a defect holds a charge was tested only in PBEsol or r²SCAN, so a state that is left out might be held with the Fermi level between r²SCAN's band edge and HSE06's. The n-type limit lies beyond r²SCAN's own band edge, so such a state could pin the Fermi level sooner. A hole or an electron in a wide orbital that is made of a band's own states is taken to move with that band's edge from r²SCAN to HSE06. The formation energies above include that change, which is 0.73 eV for Ti on N (+), 0.36 eV for Ti on N (3+, spin 1), 0.73 eV for Ti on N (2+, spin 1/2) and 0.35 eV for the Ti vacancy (3−, spin 1/2). Far inside a band, a charge state that wasn't calculated can form first. So may one that the defect doesn't hold at the band's edge. Such a limit can therefore be too hopeful, by up to about 1 eV.", "The remaining notes are on the crystal's structure and ground state.", "At its size, the gap in r²SCAN+rVV10 is typically 20 to 40% too narrow, by our tests, and can be under half the real one."]}, "run_times": {"this_property": ["Our DFT code, r²SCAN single point, 2 runs (6 atoms): 5 s (336 k-points) and 7 s (80 k-points) on 4 vCPUs.", "Our DFT code, r²SCAN single point with band energies, 2 runs (6 atoms, 210 k-points): 4 s (bands at 12 k-points) and 13 s (bands at 219 k-points) on 4 vCPUs.", "Our DFT code, HSE06 single point (6 atoms, 128 k-points): 12 s on 16 vCPUs (Intel Xeon).", "Our DFT code, r²SCAN single point with band energies (6 atoms, 216 k-points, bands at 4 k-points): 7 s on 4 vCPUs (Intel Xeon).", "Our DFT code, r²SCAN DFPT Γ-point phonons, permittivity and Born charges with their ground state (6 atoms, 210 k-points, 1,666-point k-mesh for the density and further k-points of its own for the field's response): 2.3 min on 16 vCPUs (Intel Xeon).", "pydefect, finite-size charge corrections, 127 runs: 2 to 4 s each on 4 vCPUs, summing to 4.7 min.", "Its runs, timed or not, include those on the perfect crystal, and any on an element, but not those behind its hull of competing phases."]}}